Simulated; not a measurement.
{"formula": "Ba2Pt6InAl", "space_group": "R-3m", "property": "relaxed structure and formation energy", "method": {"name": "r²SCAN", "program": "our DFT code", "known_error": "On alloys and other crystals with few anions or none in our tests, it missed measured formation enthalpies by 0.05 eV per atom and volumes by 1.5% on average. Its competing phases and elements may have used any of our builds. Put on one zero, their energies agreed within 0.13 meV per atom in nine of ten, but about one magnetic run in fifty ended in another state."}, "notes": ["A learned potential took the relaxation's first steps, and DFT finished it. No distortion of lower symmetry was looked for, except any that an order of spins or orbitals brings, so the crystal may be unstable against one.", "The values with spin–orbit coupling rest on a further run, with no atom moved. All the others leave it out. In our tests on six compounds, our DFT code and VASP differed by 0.01 eV per atom on average in the coupling's effect on the formation energy.", "The hull is built from a list of measured and predicted phases of these elements, in the same method. Most of those were relaxed by a learned potential and then loosely by DFT, which in a few left the potential's cell as it was.", "In our tests the cohesive energies of 22 transition metals missed by 0.4 eV per atom on average, and a compound carries its elements' errors in proportion.", "The states at the Fermi level are averaged over about 0.1 eV.", "The formation energy is relative to bcc Ba, fcc Pt, tetragonal In and fcc Al.", "Our list of phases has no other structure of this formula, so none was compared."], "structure": {"cell": {"a": 6.801, "c": 17.256}, "sites": [["Ba", "6c", 0, 0, 0.2913], ["Pt", "18h", 0.1334, 0.8666, 0.1264], ["In", "3a", 0, 0, 0], ["Al", "3b", 0, 0, 0.5]], "relaxed_in": "r²SCAN", "before_relaxation": {"source": "a calculated one from the Alexandria database", "space_group": "C2/m", "cell": {"a": 11.893, "b": 6.853, "c": 7.068, "beta": 124.81}, "sites": [["Ba", "4i", 0.2918, 0, 0.8753], ["Pt", "4i", 0.2603, 0, 0.383], ["Pt", "8j", 0.0582, 0.2001, 0.3777], ["In", "2a", 0, 0, 0], ["Al", "2d", 0, 0.5, 0.5]]}}, "values": {"formation_energy_eV_per_atom": -0.785, "energy_above_hull_meV_per_atom": 80, "cohesive_energy_eV_per_atom": 5.2, "band_gap_eV": 0.0, "states_at_fermi_level_per_eV_per_atom": 0.19, "unenhanced_sommerfeld_coefficient_mJ_per_K2_per_mol_of_atoms": 0.45, "density_g_per_cm3": 11.44, "volume_Å3_per_atom": 23.04, "magnetic_order": "none", "formation_energy_with_spin_orbit_eV_per_atom": -0.748, "band_gap_with_spin_orbit_eV": 0.0, "states_at_fermi_level_with_spin_orbit_per_eV_per_atom": 0.12, "dimensions_of_bonding": 3, "is_polar": false, "nearest_neighbours_Å": {"Pt–Al": 2.46, "Pt–In": 2.69, "Ba–Pt": 3.25}, "neighbours": {"Ba": "12 Pt (3 at 3.25, 6 at 3.72 and 3 at 3.74 Å), 1 Al at 3.60 Å, 3 In at 3.99 Å and 3 Ba at 4.19 Å", "Pt": "1 Al at 2.46 Å, 1 In at 2.69 Å, 4 Pt (2 at 2.72 and 2 at 2.73 Å) and 4 Ba (1 at 3.25, 2 at 3.72 and 1 at 3.74 Å)", "In": "6 Pt at 2.69 Å and 6 Ba at 3.99 Å [icosahedron]", "Al": "6 Pt at 2.46 Å and 2 Ba at 3.60 Å"}, "lowest_mixture_of_other_formulas": [{"formula": "BaPt2", "space_group": "Fd-3m", "share_of_atoms": 0.6, "formation_energy_eV_per_atom": -0.863, "structure_is_from": "the Materials Project"}, {"formula": "PtAl", "space_group": "P2_13", "share_of_atoms": 0.2, "formation_energy_eV_per_atom": -1.11, "structure_is_from": "the Materials Project"}, {"formula": "PtIn", "space_group": "P6_3/mmc", "share_of_atoms": 0.2, "formation_energy_eV_per_atom": -0.626, "structure_is_from": "OQMD"}], "energy_above_that_mixture_meV_per_atom": 80}, "notes_on_the_results": {"notes": ["The crystal's relaxation began in space group C2/m with 10 atoms in the primitive cell, and ended within 0.03 Å of the higher symmetry of space group R-3m.", "No lower state came from starting with parallel spins.", "It has no gap, as the valence and conduction bands overlap, by at least 0.36 eV.", "With spin–orbit coupling it has no gap, as the valence and conduction bands overlap by at least 0.12 eV. Without it there is none, as they overlap by at least 0.36 eV. The two overlaps come from different k-points, so a change in them needn't all be the coupling's."]}, "run_times": {"relaxation_and_ground_state": ["The learned potential PET-MAD, first guess at the structure, which DFT may not use (10 atoms): 10 s on 4 vCPUs (AMD EPYC).", "Our DFT code, r²SCAN single point, 2 runs (10 atoms): 14 s (144 k-points, light settings) and 16 s (48 k-points, spin-polarised) on 4 vCPUs (Intel Xeon).", "Our DFT code, r²SCAN single point, 2 runs (10 atoms, 144 k-points, spin-polarised, light settings): 9 to 10 s each on 16 vCPUs (AMD EPYC).", "Our DFT code, r²SCAN relaxation, 2 runs (10 atoms): 20 s (384 k-points, 2 steps) and 23 s (192 k-points, 7 steps) on 16 vCPUs (AMD EPYC).", "Our DFT code, r²SCAN single point with band energies, 2 runs (10 atoms, 192 k-points): 15 s (bands at 31 k-points) and 29 s (bands at 282 k-points) on 16 vCPUs.", "Our DFT code, r²SCAN single point with band energies (10 atoms, 192 k-points, bands at 11 k-points): 28 s on 4 vCPUs (Intel Xeon).", "Our DFT code, r²SCAN single point with density of states (10 atoms, 75 k-points, 600-point k-mesh for the density of states): 27 s on 16 vCPUs (Intel Xeon).", "Our DFT code, r²SCAN+SOC single point with density of states (10 atoms, 75 k-points, 600-point k-mesh for the density of states): 40 s on 16 vCPUs (AMD EPYC).", "Our DFT code, r²SCAN+SOC single point with band energies (10 atoms, 75 k-points, bands at 12 k-points): 12 s on 16 vCPUs (Intel Xeon).", "Together these used 54 vCPU-minutes."]}}